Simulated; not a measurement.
{"formula": "C11H14O3S2", "space_group": "P2_1", "property": "effective masses", "method": {"name": "r²SCAN+rVV10 without spin–orbit coupling or phonons, as the bare bands' conductivity masses, averaged over each edge's carriers at 300 K", "program": "The DFT code and BoltzTraP2 26.3.1"}, "notes": ["A carrier's mass is the harmonic mean over directions.", "The distance to the next band is the least at one k-point, among the states within 0.1 eV of the edge.", "Values are capped at 50 mₑ. A heavier mass is only rough, and the interpolation's noise can make it far too light.", "Coordinates of k are in the reciprocal axes of the conventional cell.", "The remaining notes are on the crystal's structure and ground state.", "In a crystal of molecules, the gap in r²SCAN+rVV10 was typically 35 to 45% narrower than by G₀W₀ in our tests."], "caution": "The crystal's structure or ground state is in some doubt; see the notes after the results.", "structure": {"cell": {"a": 8.564, "b": 5.925, "c": 12.03, "beta": 106.78}, "sites": [["C", "2a", 0.0302, 0.0486, 0.3513], ["C", "2a", 0.1566, 0.0717, 0.4691], ["C", "2a", 0.1093, 0.5, 0.1864], ["C", "2a", 0.1759, 0.3547, 1.0091], ["C", "2a", 0.1812, 0.5296, 0.0878], ["C", "2a", 0.2429, 0.3795, 0.9177], ["C", "2a", 0.2557, 0.732, 0.0721], ["C", "2a", 0.3184, 0.5821, 0.9043], ["C", "2a", 0.3572, 0.8465, 0.7225], ["C", "2a", 0.3252, 0.7593, 0.9819], ["C", "2a", 0.4398, 0.8859, 0.6291], ["H", "2a", -0.0476, 0.9018, 0.3487], ["H", "2a", 0.0462, 0.6987, 0.6649], ["H", "2a", -0.0029, 0.4009, 0.1603], ["H", "2a", 0.1022, 0.0591, 0.5404], ["H", "2a", 0.0874, 0.0351, 0.2815], ["H", "2a", 0.0823, 0.6616, 0.2199], ["H", "2a", 0.1172, 0.1968, 1.0191], ["H", "2a", 0.2261, 0.2289, 0.4783], ["H", "2a", 0.1939, 0.4116, 0.259], ["H", "2a", 0.2376, 0.2423, 0.8573], ["H", "2a", 0.261, 0.8697, 0.1325], ["H", "2a", 0.3843, 0.9164, 0.9719], ["H", "2a", 0.4874, 0.0581, 0.6335], ["H", "2a", 0.5354, 0.7621, 0.6315], ["O", "2a", 0.2577, 0.9765, 0.7403], ["O", "2a", 0.2172, 0.6348, 0.484], ["O", "2a", 0.3944, 0.8819, 0.4052], ["S", "2a", 0.3, 0.8484, 0.4866], ["S", "2a", 0.4208, 0.5913, 0.7963]], "relaxed_in": "r²SCAN+rVV10", "starting_structure": "a measured one from the Crystallography Open Database"}, "values": {"electron_mass_mₑ": 10, "electron_masses_by_direction_mₑ": {"along b": 4.0, "at 9° from [10−1]": 38, "at 21° from the normal to the bc plane": "over 50"}, "electron_density_of_states_mass_mₑ": 11, "effective_density_of_conduction_states_at_300_K_per_cm3": 9.6e+20, "conduction_bottom_at": "near k = (0.02, 0.37, −0.5)", "distance_to_the_next_conduction_band_eV": 0.0, "hole_mass_mₑ": 4.2, "hole_masses_by_direction_mₑ": {"along a": 2.0, "along b": 4.7, "normal to the ab plane": "over 50"}, "hole_density_of_states_mass_mₑ": 4.7, "effective_density_of_valence_states_at_300_K_per_cm3": 2.6e+20, "valence_top_at": "zone-boundary point k = (0, 0, 0.5)", "distance_to_the_next_valence_band_eV": 0.22}, "ground_state": {"method": "r²SCAN+rVV10", "program": "dft", "energy_above_hull_meV_per_atom": 166, "magnetic_order": "none"}, "notes_on_the_results": {"notes": ["Electrons, whose edge lies at a point near k = (0.02, 0.37, −0.5): 3.97 mₑ along b, 38.4 at 9° from [10−1] and 78 at 21° from the normal to the bc plane, with a harmonic mean of 10.3. Their density-of-states mass, with all bands and valleys, is 11.4 mₑ. At the edge's own wavevector, the next band lies 0.09 eV higher. Among the states within 0.1 eV of the edge, that vertical distance falls to zero.", "Holes, whose edge lies at the zone-boundary point k = (0, 0, 0.5): 2.01 mₑ along a, 4.72 along b and 590 normal to the ab plane, with a harmonic mean of 4.21. Their density-of-states mass, with all bands and valleys, is 4.73 mₑ. At the edge's own wavevector, the next band lies 0.43 eV lower. Among the states within 0.1 eV of the edge, that vertical distance falls to about 0.22 eV.", "The remaining notes are on the crystal's structure and ground state.", "The crystal's relaxation moved far from the starting structure.", "Its volume ends 8% smaller and its cell's a ends 6% shorter than in the measured structure from which it began. The calculation leaves out thermal and zero-point expansion."], "on_the_method": {"known_error": "We have no test on crystals of molecules or on bands as narrow as its electrons' and holes', whose masses depend strongly on the functional, and whose real carriers often hop as small polarons."}}, "run_times": {"this_property": ["r²SCAN+rVV10 single point with band energies, 6 runs (60 atoms, 18 k-points): from 15 s (bands at 33 k-points) to 2.5 min (bands at 320 k-points) on 16 vCPUs, summing to 8.0 min.", "BoltzTraP2, band interpolation and Boltzmann transport (60 atoms, 4 bands, 438 irreducible k-points): 4 s on 4 vCPUs (Intel Xeon).", "Together these used 2.1 vCPU-hours."]}}